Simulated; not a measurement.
{"formula": "La2Pd4AgGa3", "space_group": "P-4m2", "property": "orbital make-up of the electronic states", "method": {"name": "r²SCAN, with Löwdin's projections of the states", "program": "our DFT code", "known_error": "In our tests on 61 crystals, our DFT code and VASP agreed within 0.05 eV on a centre and 1 point on a share nine times in ten, but another choice of orbitals often changes a share by 10 to 60% of itself, and typically moves a centre by 0.1 eV, or by 0.3 for an early metal's d and 0.7 for a metal's p."}, "notes": ["Our DFT code projects the states on free atoms' orbitals, made orthogonal by Löwdin's method, and our own script averages over energy, so counts and shares are approximate.", "A shell's centre is the mean energy of the middle 80% of its filled states, over all its element's atoms, and its marks are the means around their 10% and 90% points. Its count includes its share of the bonds, so a formally empty shell has one too.", "Energies are from the Fermi level, and states are counted down to −12 eV, or −17 for La 5d, Ga 4s and Ga 4p. A shell may have gaps between its marks, so its centre is a mean and needn't be a level. Weight in a distant band can pull a mark far out, and the centre too.", "Densities of states are of both spins, and are converged to about 5%, except beside narrow peaks and in dips. Those at the Fermi level are averaged over about 0.1 eV, so beside a steep edge they take in its tail.", "The rest of the states lies in shells that aren't named, such as most elements' outer s, or in no orbital, as between the atoms. Most metals' empty p shells aren't projected on, so their neighbours' counts and shares take in part of that weight.", "The d shell of La is wide enough to take in part of the neighbours' states, so its weight in the filled states and at the Fermi level can be too high.", "The f shell of La is empty in the free atom, so its count is mixed in from other states, and its weight in the filled states and at the Fermi level depends much on the projection."], "structure": {"cell": {"a": 4.292, "c": 10.811}, "sites": [["La", "2g", 0, 0.5, 0.2499], ["Pd", "1a", 0, 0, 0], ["Pd", "1b", 0.5, 0.5, 0], ["Pd", "2g", 0, 0.5, 0.6481], ["Ag", "1c", 0.5, 0.5, 0.5], ["Ga", "1d", 0, 0, 0.5], ["Ga", "2g", 0, 0.5, 0.8789]], "relaxed_in": "r²SCAN", "starting_structure": "a calculated one from the Alexandria database"}, "values": {"filled_shells": {"La 5d": {"electrons_per_atom": 1.9, "centre_eV": -2.5, "lower_mark_eV": -6.3, "upper_mark_eV": -0.2}, "La 4f": {"electrons_per_atom": 0.2, "centre_eV": -1.93, "lower_mark_eV": -4.6, "upper_mark_eV": -0.2}, "Pd 4d": {"electrons_per_atom": 9.3, "centre_eV": -3.33, "lower_mark_eV": -4.8, "upper_mark_eV": -2.2}, "Ag 4d": {"electrons_per_atom": 9.8, "centre_eV": -5.03, "lower_mark_eV": -5.5, "upper_mark_eV": -2.9}, "Ga 4s": {"electrons_per_atom": 1.2, "centre_eV": -6.56, "lower_mark_eV": -7.9, "upper_mark_eV": -1.6}, "Ga 4p": {"electrons_per_atom": 2.1, "centre_eV": -2.68, "lower_mark_eV": -5.0, "upper_mark_eV": -0.3}}, "states_at_the_fermi_level_per_eV_per_atom": 0.56, "mean_states_per_eV_per_atom_in_ranges_from_the_fermi_level": {"−1.5 to 0 eV": 0.43, "−0.3 to 0 eV": 0.63, "0 to 0.3 eV": 0.54, "0 to 1.5 eV": 0.61}, "shares_at_the_fermi_level_percent": {"Ga 4p": 34, "La 5d": 26, "Pd 4d": 20, "Ga 4s": 4, "La 4f": 4, "Ag 4d": 1, "the rest": 11}, "states_at_the_fermi_level_per_eV_per_atom_of_its_element": {"La 5d": 0.74, "La 4f": 0.1, "Pd 4d": 0.27, "Ag 4d": 0.056, "Ga 4s": 0.076, "Ga 4p": 0.63}}, "ground_state": {"method": "r²SCAN", "program": "our DFT code", "energy_above_hull_meV_per_atom": 32, "magnetic_order": "none"}, "notes_on_the_results": {"notes": ["Within 1.5 eV of the Fermi level the density of states, per eV and atom and averaged over about 0.1 eV, is highest (0.76) at +0.60 eV. Within 1.5 eV of the Fermi level it is lowest (0.29) at −0.95 eV."]}, "run_times": {"this_property": ["Our DFT code, r²SCAN single point with density of states (10 atoms, 256 k-points, 1,350-point k-mesh for the density of states): 33 s on 16 vCPUs (AMD EPYC)."]}}